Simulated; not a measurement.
{"formula": "LaNiB3O7", "space_group": "Cmme", "property": "surface energy and band edges", "of": {"face": "(2 2 1)", "termination": "2 O, with B at 0.55 Å beneath it as cut"}, "method": {"name": "r²SCAN+U (U = 2.4 eV on Ni) on a slab, with HSE06 for the band edges that are marked so", "program": "dft", "known_error": "Magnets with a gap are untested, and on ten faces of other crystals ionisation energies were on average 0.8 eV too low in r²SCAN and 0.4 eV off in HSE06, and up to 1.7 and 1.1 too low. No slab in those tests had a U."}, "notes": ["The slab was started in the crystal's magnetic order, and no other was tried at the face.", "The band edges are the crystal's own, and leave out the face's states in the gap.", "The moments are sizes, for each element's outermost atoms, however deep those lie. Each is within a sphere whose radius is about 0.4 of its atom's shortest bond, so a change in that bond at the face changes the value by that alone.", "The cut parts a slightly buckled plane of atoms, and a face that ends in the whole plane can have very different values.", "With a U, the d or f electrons at a face may have several states, and no other was sought.", "The slab is bare and stoichiometric. A learned potential (PET-OMat) chose its cut and starting positions, from which r²SCAN+U relaxed it, with its middle held. A reconstruction may have been missed.", "The remaining notes are on the crystal's structure and ground state.", "In our tests on oxides of divalent Mn or Ni, the gap in r²SCAN with a U was mostly too narrow, by up to 1.8 eV.", "r²SCAN+U can choose the wrong magnetic order, or give one to a crystal that really has none."], "structure": {"cell": {"a": 8.032, "b": 11.842, "c": 4.605}, "sites": [["La", "4e", 0.25, 0.25, 0], ["Ni", "4c", 0, 0, 0], ["B", "4b", 0.25, 0, 0.5], ["B", "8m", 0, 0.135, 0.4598], ["O", "4g", 0, 0.25, 0.3258], ["O", "8m", 0, 0.1398, 0.7636], ["O", "16o", 0.1475, 0.0758, 0.3177]], "relaxed_in": "r²SCAN+U (U = 2.4 eV on Ni)", "starting_structure": "a calculated one from the Open Quantum Materials Database", "slab": {"atoms": 144, "thickness_A": 16.2, "surface_cell": {"a": 7.15, "b": 11.66, "gamma": 76.9}}}, "values": {"surface_energy_J_per_m2": 1.02, "ionisation_energy_eV": 6.52, "electron_affinity_eV": 2.59, "ionisation_energy_hse06_eV": 7.26, "electron_affinity_hse06_eV": 2.14, "gap_at_face_eV": 3.03, "filled_surface_states_above_valence_top_eV": 0.31, "empty_surface_states_below_conduction_bottom_eV": 0.6, "tensile_surface_stress_averaged_over_directions_N_per_m": 1.2, "outer_atoms_move_out_from_slab_middle_A": {"O": -0.07}, "moment_within_spheres_of_topmost_atoms_μB": {"Ni": 1.64}, "their_moment_within_spheres_in_the_crystal_μB": {"Ni": 1.68}}, "ground_state": {"method": "r²SCAN+U", "program": "dft", "energy_above_hull_meV_per_atom": 0, "magnetic_order": "antiferromagnetic"}, "notes_on_the_results": {"notes": ["The cut breaks 9.8 La–O (2.51 to 2.66 Å), 4.9 B–O (1.48 to 1.52 Å) and 4.9 Ni–O (1.98 to 2.09 Å) bonds per nm², for the two new faces together."]}, "run_times": {"this_property": ["The learned potential PET-OMat, first guess at the structure, which DFT may not use (24 atoms): 12 s on 4 vCPUs (AMD EPYC).", "The learned potential PET-OMat, screening and relaxations of candidate slabs, 4 runs: from 3.2 min (at most 96 atoms, 1 face) to 7.8 min (at most 96 atoms, 11 faces) on 16 vCPUs (AMD EPYC), summing to 20 min.", "r²SCAN+U relaxation in a fixed cell, 6 runs (spin-polarised, cell with vacuum): from 96 s (96 atoms, 6 k-points, 6 steps) to 4.0 min (144 atoms, 6 k-points, 6 steps) on 16 vCPUs (AMD EPYC), summing to 15 min.", "r²SCAN+U single point, 16 runs (spin-polarised): from 10 s (24 atoms, 60 k-points) to 8.4 min (72 atoms, 96 k-points, cell with vacuum) on 16 vCPUs (AMD EPYC), summing to 25 min.", "r²SCAN+U single point with band energies, 3 runs (spin-polarised, cell with vacuum): from 2.3 min (120 atoms, 9 k-points, bands at 20 k-points) to 6.5 min (144 atoms, 9 k-points, bands at 17 k-points) on 16 vCPUs (AMD EPYC), summing to 13 min.", "r²SCAN+U single point with band energies, 2 runs (24 atoms, bands at 1 k-point, spin-polarised): 22 s (36 k-points) and 23 s (45 k-points) on 4 vCPUs (AMD EPYC).", "HSE06 single point with band energies (24 atoms, 36 k-points, bands at 4 k-points, spin-polarised): 42 s on 16 vCPUs (AMD EPYC).", "HSE06 single point, 3 runs (4 k-points, spin-polarised, cell with vacuum): from 2.9 min (72 atoms) to 6.4 min (96 atoms) on 16 vCPUs (AMD EPYC), summing to 13 min.", "Together these used 23 vCPU-hours.", "These runs were for 4 cuts of its faces together."]}}